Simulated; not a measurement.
{"formula": "SmPdIn", "space_group": "P-62m", "property": "plasma frequency and Fermi velocity", "method": {"name": "r²SCAN", "program": "Our DFT code and BoltzTraP2 26.3.1", "known_error": "In our tests on 28 metals, its plasma frequencies missed the measured ones by 13% in the median and were mostly too high, most of all in the magnets Fe and FeSn, at 1.7 and 2.6 times the measured."}, "notes": ["BoltzTraP2 interpolated the bands from 1464 irreducible k-points. The sums over the Fermi surface are at 300 K, without spin–orbit coupling. The plasma frequency is Drude's, unscreened. All electrons are taken to have one mean free path λ, which isn't calculated. Correlations that make electrons heavier are left out.", "The remaining notes are on the crystal's structure and ground state.", "Sm is calculated as trivalent, with its 4f electrons held in the core, so their moment and levels are left out. Its PAW file is pslibrary's, regenerated with an added f projector that was set by agreement with VASP."], "caution": "The crystal's structure or ground state is in some doubt; see the notes after the results.", "values": {"plasma_frequency_eV": 3.53, "rms_fermi_velocity_1e5_m_per_s": 3.21, "resistivity_times_mean_free_path_1e-16_ohm_m2": 17.1, "lowest_plasma_frequency_eV": 2.9, "highest_plasma_frequency_eV": 4.53, "resistivity_times_mean_free_path_along_best_axis_1e-16_ohm_m2": 10.4, "resistivity_times_mean_free_path_along_worst_axis_1e-16_ohm_m2": 25.1}, "structure": {"cell": {"a": 7.754, "c": 3.892}, "sites": [["Sm", "3f", 0.4101, 0, 0], ["Pd", "1a", 0, 0, 0], ["Pd", "2d", "1/3", "2/3", 0.5], ["In", "3g", 0.7443, 0, 0.5]], "relaxed_in": "r²SCAN", "starting_structure": "a calculated one from the Materials Project"}, "ground_state": {"method": "r²SCAN", "program": "our DFT code", "energy_above_hull_meV_per_atom": 0, "magnetic_order_without_4f_moments": "none"}, "notes_on_the_results": {"notes": ["The plasma frequency is 2.90 eV in the ab plane and 4.53 along c, with a root mean square of 3.53. On their own k-mesh, these sums have 1.04 states per eV and atom at the Fermi level.", "The resistivity times λ is 25.1 × 10⁻¹⁶ Ω m² in the ab plane and 10.4 along c, with a harmonic mean of 17.1.", "The remaining notes are on the crystal's structure and ground state.", "Learned potentials relaxed some other structures of this formula and put them higher, and DFT didn't calculate them, so one may still be lower."]}, "run_times": {"this_property": ["Our DFT code, r²SCAN single point with band energies (9 atoms, 250 k-points, bands at 49 k-points): 25 s on 4 vCPUs (AMD EPYC).", "Our DFT code, r²SCAN single point with band energies, 8 runs (9 atoms, 250 k-points): from 15 s (bands at 108 k-points) to 59 s (bands at 1,464 k-points) on 16 vCPUs (AMD EPYC), summing to 3.5 min.", "BoltzTraP2, band interpolation and Boltzmann transport, 5 runs (9 atoms, 6 bands): from 6 s (49 irreducible k-points) to 20 s (1,464 irreducible k-points) on 4 vCPUs (AMD EPYC), summing to 46 s.", "Together these used 62 vCPU-minutes."]}}